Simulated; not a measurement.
{"formula": "ZrIrPdGa", "space_group": "F-43m", "property": "relaxed structure and formation energy", "method": {"name": "r²SCAN", "program": "our DFT code", "known_error": "On alloys and other crystals with few anions or none in our tests, it missed measured formation enthalpies by 0.05 eV per atom and volumes by 1.5% on average. Its competing phases and elements may have used any of our builds. Put on one zero, their energies agreed within 0.13 meV per atom in nine of ten, but about one magnetic run in fifty ended in another state."}, "notes": ["A learned potential took the relaxation's first steps, and DFT finished it. No distortion of lower symmetry was looked for, except any that an order of spins or orbitals brings, so the crystal may be unstable against one.", "The values with spin–orbit coupling rest on a further run, with no atom moved. All the others leave it out. In our tests on six compounds, our DFT code and VASP differed by 0.01 eV per atom on average in the coupling's effect on the formation energy.", "The hull is built from a list of measured and predicted phases of these elements, in the same method. Most of those were relaxed by a learned potential and then loosely by DFT, which in a few left the potential's cell as it was.", "In our tests the cohesive energies of 22 transition metals missed by 0.4 eV per atom on average, and a compound carries its elements' errors in proportion.", "The states at the Fermi level are averaged over about 0.1 eV.", "Our list of phases has no other structure of this formula, so none was compared."], "structure": {"cell": {"a": 6.375}, "sites": [["Zr", "4a", 0, 0, 0], ["Ir", "4c", 0.25, 0.25, 0.25], ["Pd", "4d", 0.75, 0.75, 0.75], ["Ga", "4b", 0.5, 0.5, 0.5]], "relaxed_in": "r²SCAN", "before_relaxation": {"source": "a calculated one from the Alexandria database", "space_group": "F-43m", "cell": {"a": 6.427}, "sites": [["Zr", "4a", 0, 0, 0], ["Ir", "4c", 0.25, 0.25, 0.25], ["Pd", "4d", 0.75, 0.75, 0.75], ["Ga", "4b", 0.5, 0.5, 0.5]]}}, "values": {"formation_energy_eV_per_atom": -0.762, "energy_above_hull_meV_per_atom": 96, "cohesive_energy_eV_per_atom": 5.7, "band_gap_eV": 0.0, "states_at_fermi_level_per_eV_per_atom": 0.5, "unenhanced_sommerfeld_coefficient_mJ_per_K2_per_mol_of_atoms": 1.17, "density_g_per_cm3": 11.78, "volume_Å3_per_atom": 16.2, "magnetic_order": "none", "formation_energy_with_spin_orbit_eV_per_atom": -0.75, "band_gap_with_spin_orbit_eV": 0.0, "states_at_fermi_level_with_spin_orbit_per_eV_per_atom": 0.51, "dimensions_of_bonding": 3, "is_polar": false, "nearest_neighbours_Å": {"Ir–Ga": 2.76, "Zr–Ir": 2.76, "Zr–Pd": 2.76}, "neighbours": {"Zr": "4 Ir at 2.76 Å, 4 Pd at 2.76 Å and 6 Ga at 3.19 Å", "Ir": "4 Zr at 2.76 Å, 4 Ga at 2.76 Å and 6 Pd at 3.19 Å", "Pd": "4 Zr at 2.76 Å, 4 Ga at 2.76 Å and 6 Ir at 3.19 Å", "Ga": "4 Ir at 2.76 Å, 4 Pd at 2.76 Å and 6 Zr at 3.19 Å"}, "lowest_mixture_of_other_formulas": [{"formula": "ZrIrGa", "space_group": "P-62m", "share_of_atoms": 0.462, "formation_energy_eV_per_atom": -0.932, "structure_is_by_analogy": true}, {"formula": "ZrPd3", "space_group": "P6_3/mmc", "share_of_atoms": 0.231, "formation_energy_eV_per_atom": -0.847, "structure_is_from": "the Materials Project"}, {"formula": "PdGa", "space_group": "P2_13", "share_of_atoms": 0.154, "formation_energy_eV_per_atom": -0.656, "structure_is_from": "the Materials Project"}, {"formula": "Zr2Ir5Ga", "space_group": "Pbam", "share_of_atoms": 0.154, "formation_energy_eV_per_atom": -0.852, "structure_is_by_analogy": true}], "energy_above_that_mixture_meV_per_atom": 96}, "notes_on_the_results": {"notes": ["The formation energy is relative to ω-Zr (lower in r²SCAN than its usual form), fcc Ir, fcc Pd (ferromagnetic in r²SCAN, unlike the real metal; the moments lower that metal by about 10 meV per Pd atom) and α-Ga.", "No lower state came from starting with parallel or opposed spins."]}, "run_times": {"relaxation_and_ground_state": ["The learned potential PET-MAD, first guess at the structure, which DFT may not use (4 atoms): 16 s on 4 vCPUs (Intel Xeon).", "Our DFT code, r²SCAN single point, 7 runs: from 3 s (4 atoms, 8×8×8 k-mesh, light settings) to 17 s (8 atoms, 256 k-points, spin-polarised, light settings) on 4 vCPUs, summing to 61 s.", "Our DFT code, r²SCAN relaxation, 2 runs (4 atoms, 5 steps): 10 s (8×8×8 k-mesh) and 23 s (15×15×15 k-mesh) on 4 vCPUs (Intel Xeon).", "Our DFT code, r²SCAN single point with band energies (4 atoms, 9×9×9 k-mesh, bands at 132 k-points): 12 s on 4 vCPUs (Intel Xeon).", "Our DFT code, r²SCAN single point with density of states (4 atoms, 13×13×13 k-mesh): 7 s on 4 vCPUs (AMD EPYC).", "Our DFT code, r²SCAN+SOC single point with density of states (4 atoms, 13×13×13 k-mesh): 13 s on 16 vCPUs (Intel Xeon).", "Together these used 12 vCPU-minutes."]}}